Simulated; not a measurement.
{"formula": "KAuI4", "space_group": "P2_1/c", "property": "refractive index and optical absorption", "method": {"name": "r²SCAN+rVV10 by independent particles, moved to HSE06's gap, without excitons, local fields, phonons or spin–orbit coupling", "program": "dft", "known_error": "In our tests on 54 crystals with direct gaps over 1.2 eV, it missed the refractive index measured below the gap by 3% on average, while Abbe numbers were about a quarter too high, and absorption near the edge was often only half the measured."}, "notes": ["If p, d or f levels of Au and I form a band edge, spin–orbit coupling mixes them, which can brighten a weak or forbidden transition, though not one that parity forbids, and can shrink the spread between polarisations.", "The onsets share the error of HSE06's gap. In our one test on a compound with trivalent Cu, Ag or Au, the mixed-valent AgO, HSE06's gap was a few tenths of an eV narrower than the measured one, though it often overstates other metals' gaps between d levels."], "caution": "Some of these results are doubtful; see the notes after them.", "structure": {"cell": {"a": 9.675, "b": 6.956, "c": 14.173, "beta": 104.1}, "sites": [["K", "4e", 0.1942, 0.0663, 0.6836], ["Au", "2a", 0, 0, 0], ["Au", "2b", 0.5, 0, 0], ["I", "4e", 0.0871, 0.5723, 0.6892], ["I", "4e", 0.1572, 0.7052, 0.9646], ["I", "4e", 0.3548, 0.2032, 0.4091], ["I", "4e", 0.505, 0.6547, 0.3299]], "relaxed_in": "r²SCAN+rVV10", "starting_structure": "a measured one from the Crystallography Open Database"}, "values": {"refractive_index_at_long_wavelengths": 2.75, "electronic_permittivity": 7.54, "refractive_index_at_589_nm": 3.02, "refractive_index_at_589_nm_by_polarisation": {"at 6° from a": 2.06, "along b": 2.68, "nearly perpendicular to the ab plane": 4.06}, "birefringence_at_long_wavelengths": 0.504, "birefringence_at_589_nm": 2.004, "abbe_number": null, "onset_of_direct_absorption_at_1_per_μm_eV": 1.18, "onset_above_band_gap_eV": 0.3, "onset_of_direct_absorption_at_10_per_μm_eV": 1.51, "direct_absorption_at_589_nm_per_μm": 30, "efficiency_of_an_ideal_solar_cell_0.5_μm_thick_by_direct_absorption_percent": 23.6}, "ground_state": {"method": "r²SCAN+rVV10", "program": "dft", "energy_above_hull_meV_per_atom": 0, "magnetic_order": "none"}, "notes_on_the_results": {"notes": ["Every transition is moved up by 0.46 eV, which makes the least direct gap 0.94 eV, as in HSE06. The band gap in HSE06 is 0.88 eV, and without phonons nothing is absorbed between the two.", "The transition across r²SCAN+rVV10's least direct gap, at Γ, is forbidden or nearly so: its Kane energy 2|p|²/m is under 0.01 eV. The first transition at that point whose mean Kane energy is 1 eV or more lies 1.59 eV higher.", "Some polarisation reaches 1 per μm at 1.10 eV, and at 1.42 eV all of them do, a spread of 0.32 eV. The first polarisation lies along b and the last perpendicular to the ab plane, 90° apart.", "Up to 8 eV, the mean ε₂, smoothed by 0.1 eV, has peaks of 9.1 at 2.2 eV, 2.6 at 3.7 eV, 3.5 at 4.4 eV and 5.8 at 7.2 eV.", "Light of 589 nm lies above the direct gap, so the index there is the real part of a complex one, which we haven't tested and which can change fast with the wavelength. The mean index doesn't rise from 656 nm to 486, where it is 3.01 and 2.08, so it has no Abbe number.", "Sunlight (AM1.5G) offers 52.1 mA/cm² above the band gap of 0.88 eV, of which a film 500 nm thick on a mirror, with no reflection at its front, absorbs 43.5 by direct transitions. With only the radiative loss of a perfect absorber with that gap, a film's efficiency would be 23.6%.", "Spin–orbit coupling, which is left out, narrows the least direct gap by 0.13 eV, and may move the onsets by as much.", "In hindsight, the test on AgO probably shows no error of HSE06's.", "The remaining notes are on the crystal's structure and ground state.", "The ground state's band edges weren't searched for again with spin–orbit coupling, so its gap with that may be too wide.", "In r²SCAN+rVV10, a gap as narrow as this crystal's is often half the real one, or less."]}, "run_times": {"this_property": ["HSE06 single point with band energies (24 atoms, 9 k-points, bands at 9 k-points): 35 s on 32 vCPUs (AMD EPYC).", "r²SCAN+rVV10 single point with independent-particle optics (24 atoms, 36 k-points, 18-point k-mesh for the optics, 347 bands, k·p interpolation between the k-points): 86 s on 16 vCPUs (AMD EPYC).", "r²SCAN+rVV10 single point with independent-particle optics (24 atoms, 36 k-points, 1 k-point for the optics, 33 empty bands): 48 s on 16 vCPUs (AMD EPYC).", "Together these used 54 vCPU-minutes."]}}